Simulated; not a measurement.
{"formula": "K2NaUCl6", "space_group": "P2_1/c", "property": "relaxed structure and formation energy", "method": {"name": "r²SCAN+U (U = 1 eV on uranium)", "program": "dft", "known_error": "On oxides and halides of Ce and uranium in our tests, it missed measured formation enthalpies by 0.04 eV per atom on average."}, "notes": ["A learned potential took the relaxation's first steps, and DFT finished it. No distortion of lower symmetry was looked for, except any that an order of spins or orbitals brings, so the crystal may be unstable against one.", "The values with spin–orbit coupling rest on a further run, with no atom moved and the spins started along c. All the others leave it out.", "The hull is built from a list of measured and predicted phases of these elements, in the same method. Most of those were relaxed by a learned potential and then loosely by DFT, which in a few left the potential's cell as it was.", "The energies of the metals with a U, and of O₂, F₂ and Cl₂, each have a shift that is fitted to measured formation enthalpies.", "A label such as Cl1 counts that element's sites, in the structure's order.", "The formation energy is relative to bcc K, bcc Na, uranium's fitted energy and Cl₂'s fitted energy.", "Our list of phases has no other structure of this formula, so none was compared.", "The moments on uranium are the spins alone, without the orbital moment, which opposes the spin and is usually as large or larger. The real moments on uranium, and their order, may be quite different, or they may vanish.", "Uranium has no stable isotope, so this crystal is radioactive.", "The formation energy isn't corrected for spin–orbit coupling.", "In our tests on UO₂, CeO₂ and CeF₃, the gap in r²SCAN+U was about 1 to 3 eV too narrow (against the measured gaps in Chen and Kaltsoyannis, J. Phys. Chem. C 126, 11426, 2022; Lukens et al., Chemical Science, 2023; and Itoh et al., Journal of Luminescence, 2009).", "With spin–orbit coupling a gap in r²SCAN+U is usually too narrow, so it needn't be nearer the real one than the gap without.", "r²SCAN+U can choose the wrong magnetic order, or give one to a crystal that really has none."], "caution": "Some of these results are doubtful; see the notes after them.", "structure": {"cell": {"a": 7.304, "b": 7.73, "c": 12.662, "beta": 123.8}, "sites": [["K", "4e", 0.2172, 0.0756, 0.7447], ["Na", "2a", 0, 0, 0], ["U", "2d", 0.5, 0, 0.5], ["Cl", "4e", 0.1388, 0.1951, 0.4445], ["Cl", "4e", 0.2489, 0.702, 0.4391], ["Cl", "4e", 0.3655, 0.0387, 0.2496]], "relaxed_in": "r²SCAN+U (U = 1 eV on uranium)", "before_relaxation": {"source": "a calculated one from the Alexandria database", "space_group": "P2_1/c", "cell": {"a": 7.412, "b": 7.784, "c": 12.903, "beta": 124.22}, "sites": [["K", "4e", 0.2224, 0.0699, 0.7465], ["Na", "2a", 0, 0, 0], ["U", "2d", 0.5, 0, 0.5], ["Cl", "4e", 0.1458, 0.1957, 0.4451], ["Cl", "4e", 0.2495, 0.7066, 0.4402], ["Cl", "4e", 0.3645, 0.0383, 0.2536]]}}, "values": {"formation_energy_eV_per_atom": -2.235, "energy_above_hull_meV_per_atom": 27, "band_gap_eV": 2.65, "gap_is_direct": true, "least_direct_gap_eV": 2.65, "density_g_per_cm3": 3.09, "volume_Å3_per_atom": 29.71, "magnetic_order": "ferromagnetic", "kind_of_order_is_decided_in_this_method": false, "net_moment_μB_per_formula_unit": 3.0, "band_gap_with_spin_orbit_eV": 2.46, "dimensions_of_bonding": 3, "is_polar": false, "nearest_neighbours_Å": {"U–Cl": 2.76, "Na–Cl": 2.8, "K–Cl": 3.14}, "neighbours": {"K": "8 Cl at 3.14 to 3.85 Å [1 more Cl at 4.39 Å]", "Na": "6 Cl (4 at 2.80 and 2 at 2.81 Å) [NaCl₆ octahedron, angles 87 to 93°]", "U": "6 Cl (2 at 2.76 and 4 at 2.77 Å) [UCl₆ octahedron]", "Cl1": "1 U at 2.77 Å, 1 Na at 2.80 Å and 3 K (1 at 3.15, 1 at 3.39 and 1 at 3.63 Å)", "Cl2": "1 U at 2.77 Å, 1 Na at 2.81 Å and 3 K (1 at 3.18, 1 at 3.34 and 1 at 3.85 Å)", "Cl3": "1 U at 2.76 Å, 1 Na at 2.80 Å and 2 K at 3.14 and 3.16 Å"}, "lowest_mixture_of_other_formulas": [{"formula": "K2UCl5", "space_group": "Pnma", "share_of_atoms": 0.8, "formation_energy_eV_per_atom": -2.305, "structure_is_from": "the Materials Project"}, {"formula": "NaCl", "space_group": "Fm-3m", "share_of_atoms": 0.2, "formation_energy_eV_per_atom": -2.086, "structure_is_from": "the Materials Project"}], "energy_above_that_mixture_meV_per_atom": 27}, "notes_on_the_results": {"notes": ["Through its 6 Cl, Na shares corners with 6 U. Through its 6 Cl, U shares corners with 6 Na. That count leaves out K.", "The magnetic order is undecided, since the lowest states are too close to rank with confidence. The spins lie 7.3 Å or more apart and hardly couple, so they would be paramagnetic at all but the lowest temperatures.", "Occupations of the f shells' natural orbitals, out of 1 for each spin, with U = 1 eV on uranium: U, majority 1.00 × 3, 0.04 × 3, 0.00 and minority 0.04 × 3, 0.01 × 3, 0.00. These 5f orbitals are found without spin–orbit coupling, which would mix them, so the real states are combinations of them.", "The electrons with a U may settle in several states, and this is the lowest that a search found in this cell.", "The band gap is direct, at the zone-boundary point k = (0.5, 0, 0). Both edges of the gap belong to the majority spin. Here k is in the reciprocal axes of the conventional cell."]}, "run_times": {"relaxation_and_ground_state": ["The learned potential PET-OMat, first guess at the structure, which DFT may not use (20 atoms): 10 s on 4 vCPUs (AMD EPYC).", "r²SCAN+U single point, 5 runs (20 atoms): from 30 s (24 k-points, light settings) to 5.9 min (18 k-points, spin-polarised) on 4 vCPUs (Intel Xeon), summing to 9.1 min.", "r²SCAN+U single point, 12 runs (spin-polarised): from 14 s (20 atoms, 24 k-points, light settings) to 2.7 min (40 atoms, 36 k-points) on 16 vCPUs, summing to 9.9 min.", "r²SCAN+U search for the lowest filling of the orbitals, 2 runs (20 atoms, 4 k-points, spin-polarised, light settings): 44 s to 2.4 min each on 4 vCPUs (Intel Xeon).", "r²SCAN+U relaxation (20 atoms, 18 k-points, spin-polarised, 6 steps): 1.9 min on 16 vCPUs (Intel Xeon).", "r²SCAN+U single point with band energies, 4 runs (20 atoms, spin-polarised): from 38 s (12 k-points, bands at 16 k-points) to 3.1 min (72 k-points, bands at 54 k-points) on 16 vCPUs (Intel Xeon), summing to 6.6 min.", "r²SCAN+U+SOC single point with band energies, 2 runs (20 atoms, 12 k-points): 5.4 min (bands at 16 k-points) and 37 min (with a search for the band edges over many further k-points) on 16 vCPUs (Intel Xeon).", "Together these used 17 vCPU-hours."]}}